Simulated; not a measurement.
{"step": "AlFI2* → AlI2* + F*", "face": "γ-TiAl(110)", "about": "Part of a network of reactions for the thermal atomic layer deposition of TiAl on itself. The slab was cut from the crystal at rev-vdW-DF2's lattice (a = 2.808, c = 4.064 Å), and is 8.4 Å thick, with its lowest 57% of atoms held and Al outermost. Its indices are those of the usual four-atom cell, whose a is √2 times that one. In rev-vdW-DF2 it had the lowest surface energy, by only 1 to 3%, of 8 endings of 5 low-index faces that aren't polar, each in its smallest cell, at chemical potentials midway between those of the film's equilibria with its two neighbouring solids. In rev-vdW-DF2's tests of this slab with Cl, CO and an adatom, a finer k-mesh than the energies' moved an energy of adsorption by up to 0.02 eV (1.3%), a wider cell (where the site was the same) by 0.02 eV (1.4%), and more held layers by 0.09 eV (6.0%), where the percentages are of those energies' mean size. The film is taken to be this form of the crystal, though it may grow in another, or be amorphous. The clean slab has no moment in rev-vdW-DF2, but r²SCAN+rVV10 has a magnetic state that is 5 meV an atom lower, which isn't used.", "method": "Plane-wave PAW DFT in our DFT code. rev-vdW-DF2 made the structures and vibrations, from starts that learned potentials proposed, and r²SCAN+rVV10, optB88-vdW and RPBE are single points on those structures. optB88-vdW is close kin to rev-vdW-DF2, so their agreement shows little, and RPBE has no dispersion, so it binds large fragments too weakly. A star marks what is adsorbed. Each fragment is alone in its cell on a clean face, where a film that grows is crowded and rough. Energies are electronic, with no zero-point energy unless they say so. The slab is Al48Ti36, with its lowest 48 atoms held, in a cell of 1.37 nm² by 25 Å, with a dipole correction. Its k-mesh is 2×2 shifted for structures and 3×3 for energies, which are extrapolated from a Gaussian smearing of 0.2 eV. Each energy had a search for lower electronic states. rev-vdW-DF2's also tested for a magnet, and the other methods have spin only where it found one. Wavenumbers are with the slab held still, so by the reduced mass the stretch of a bond to one of its atoms is too low, by up to about half where that atom is much the lighter. Reactants and products are each at their lowest found, and apart, from runs that aren't among those timed here. Free molecules and solids were relaxed in rev-vdW-DF2 too, in cells and meshes of their own, and each method has one cutoff for them and the slab. Atoms count as bonded within 1.22 times the sum of their covalent radii plus 0.1 Å, and hollows of different stacking aren't told apart.", "search": "The learned potential PET-MAD began 18 scans and 40 guesses with the bonds half made, and refined the lowest, which it also tried at 24 other places. Another learned potential climbed from 32 copies of the lowest tops. DFT tried 1 of the lowest paths, and a lower one may exist. Moves between sites and conformers are taken to be faster than the step. One calculator jumped between all these structures, which is the likely cause of any warning on its trajectory's energy.", "known_errors": ["Against 15 barriers of small molecules on Ru, Rh, Ir and NiAl, derived from measurements (three are those of functionals that match molecular beams, one of them RPBE), the mean absolute error was 0.41 eV (46% of the mean size) in rev-vdW-DF2, 0.50 (55%) in r²SCAN+rVV10, 0.35 (39%) in optB88-vdW and 0.16 (18%) in RPBE. On average rev-vdW-DF2 put the 7 from the gas 0.56 eV (77%) too low, the 5 splittings on the surface 0.29 eV (31%) too low and the 3 recombinations 0.28 eV (22%) too high. In rev-vdW-DF2, 29 differences between them of over 0.2 eV (0.87 on average) were 58% off, and 86% had the right sign. So rev-vdW-DF2 missed our pass mark (0.2 eV and 25%, with differences under 50% off and 85% right in sign). RPBE met it. Trends between faces are barely tested. No measured case had a halogen, a precursor or a large ligand, or was on Mo or a silicide.", "In all 26 whole reactions that were checked against tabulated enthalpies (of metal halides, carbonyls and RuO₄), all four methods put the way from the gaseous precursor to the film too far uphill, by a mean 1.6 to 1.9 eV a molecule (47% to 57% of the mean size). Their spread doesn't show this error, and how it's shared among the steps is unknown.", "A random 162 steps were searched again on PET-MAD alone, about three times as hard and from another seed. In rev-vdW-DF2 its top was over 0.1 eV lower (about 14% of a typical barrier) in 24, and that much higher in 11. Only 10 of the lower ones were converged saddles that lead to the products, and those were at most 0.5 eV lower.", "As a test of the program alone, VASP made r²SCAN+rVV10 single points on the same structures for 1099 steps of smaller fragments without spin. Its barriers differed from our DFT code's by a mean 0.004 eV (0.6% of their mean size), and by at most 0.03."], "outcome": "The top is a saddle that was converged on DFT's forces, with a negative curvature along its mode. DFT relaxations from its two sides gave the structures before and after it. Those could stop at 0.05 eV/Å, so either may be a shelf and no true minimum.", "top_above_the_reactants_eV": {"rev-vdW-DF2": 0.52, "r²SCAN+rVV10": 0.64, "optB88-vdW": 0.52, "RPBE": 0.47, "range": "0.17 eV, 32% of their mean size (0.12 eV without RPBE)"}, "top_above_the_free_molecule_eV": {"rev-vdW-DF2": -1.84, "r²SCAN+rVV10": -1.92, "optB88-vdW": -1.83, "RPBE": -1.05, "range": "0.87 eV, 52% of their mean size (0.09 eV without RPBE)", "signs": "agree"}, "reaction_energy_eV": {"rev-vdW-DF2": 0.31, "r²SCAN+rVV10": 0.4, "optB88-vdW": 0.33, "RPBE": 0.32, "range": "0.09 eV, 26% of their mean size (0.09 eV without RPBE)", "signs": "agree"}, "rates": {"about": "By transition-state theory, at kT/h over the highest in free energy of the top and the two sides, with no tunnelling, diffusion or count of equivalent paths. Where two fragments meet, a constant is per site, and is to be multiplied by both coverages. The adsorbate's atoms vibrate harmonically on a rigid slab, with imaginary modes and those under 50 cm⁻¹ raised to that, which understates the entropy of what is loosely bound.", "°C": [200, 300, 400], "forward": {"rev-vdW-DF2_zero_point_change_to_the_top_eV": -0.02, "rev-vdW-DF2_prefactor_over_the_top_at_300_°C_per_s": "8.4e+12", "log10_rate_constant_per_s": {"rev-vdW-DF2": [7.6, 8.5, 9.2], "r²SCAN+rVV10": [6.3, 7.5, 8.3], "optB88-vdW": [7.5, 8.5, 9.2], "RPBE": [8.1, 9.0, 9.6], "range": [1.8, 1.5, 1.3], "range_without_RPBE": [1.3, 1.0, 0.9]}}, "backward": {"rev-vdW-DF2_zero_point_change_to_the_top_eV": -0.01, "rev-vdW-DF2_prefactor_over_the_top_at_300_°C_per_s": "4.5e+12", "log10_rate_constant_per_s": {"rev-vdW-DF2": [10.5, 10.9, 11.2], "r²SCAN+rVV10": [10.2, 10.7, 11.0], "optB88-vdW": [10.7, 11.0, 11.3], "RPBE": [11.1, 11.4, 11.6], "range": [0.9, 0.7, 0.6], "range_without_RPBE": [0.5, 0.3, 0.3]}}, "from_the_gas": {"about": "Of an ideal gas that is trapped at every collision, and then either leaves or takes this step, on 15 sites a nm².", "collisions_per_site_and_s_at_10_Pa": [4700.0, 4200.0, 3900.0], "log10_chance_per_collision": {"rev-vdW-DF2": [0.0, 0.0, 0.0], "r²SCAN+rVV10": [0.0, 0.0, 0.0], "optB88-vdW": [0.0, 0.0, 0.0], "RPBE": [0.0, 0.0, 0.0], "range": [0.0, 0.0, 0.0], "range_without_RPBE": [0.0, 0.0, 0.0]}}}, "in_rev-vdW-DF2": {"apart": {"AlFI2*": "Al to 4 Al and 1 Ti; F to 1 Al; I to 1 Al (×2)", "AlI2*": "Al to 4 Al and 1 Ti; I to 1 Al (×2)", "F*": "F to 2 Al"}, "along_the_path": {"before": {"eV_against_the_top_on_the_structures_mesh": -0.51, "parting_Al1–F2_Å": 1.86, "bonded": "Al to 4 Al and 1 Ti; F to 1 Al; I to 1 Al (×2)"}, "top": {"eV_against_the_top_on_the_structures_mesh": 0.0, "parting_Al1–F2_Å": 3.2, "bonded": "Al to 4 Al and 1 Ti; F to 1 Al; I to 1 Al (×2)"}, "after": {"eV_against_the_top_on_the_structures_mesh": -0.2, "parting_Al1–F2_Å": 3.6, "bonded": "Al to 4 Al and 1 Ti; F to 2 Al; I to 1 Al (×2)"}}, "at_the_top": {"bonds_to_the_slab_Å": {"Al1–Ti(s)": [2.58], "Al1–Al(s)": [2.8, 2.84, 2.88, 2.9], "F2–Al(s)": [1.75], "I3–Al(s)": [2.94], "I4–Al(s)": [2.95]}, "own_bonds_Å": {"Al1–I3": 2.67, "Al1–I4": 2.66}, "bader_charge_e": -1.66, "bader_charges_e": {"Al1": 0.67, "F2": -0.93, "I3": -0.7, "I4": -0.7}, "work_function_eV": {"clean": 4.29, "with_it": 4.69}, "d_band_centre_of_the_bonded_atoms_when_clean_eV": 1.13, "largest_move_of_a_slab_atom_Å": 0.18, "wavenumbers_cm-1": "106i 23 28 32 66 73 97 98 155 287 311 482", "structure_Å": "Al1 0.00 0.00 1.32; F2 -2.10 -2.40 1.64; I3 1.67 -1.25 2.98; I4 -1.65 1.26 2.99; Ti(s) -0.07 -0.12 -1.25; Al(s) 2.10 -1.54 0.09; Al(s) -2.18 -1.51 0.14; Al(s) 2.10 1.28 -0.02; Al(s) -2.20 1.30 0.09"}}, "notes": ["No barrier was sought between the gas and its adsorbed state."], "run_times": ["a search for a fragment's poses with the learned potential PET-MAD (88 atoms): 692 s on 16 vCPUs (Intel Xeon).", "a search for a step's saddles with the learned potential PET-MAD (88 atoms): 341 s on 16 vCPUs (AMD EPYC).", "rev-vdW-DF2 search for a saddle and its ends in our DFT code, with the learned potential PET-MAD choosing the steps (88 atoms): 748 s on 16 vCPUs (Intel Xeon).", "rev-vdW-DF2 relaxation of a slab in our DFT code (84 atoms): 24 s on 16 vCPUs (AMD EPYC).", "rev-vdW-DF2 single point on a slab in our DFT code, with a search for lower electronic states, 3 runs (84 to 88 atoms): 22 to 360 s each on 16 vCPUs (AMD EPYC).", "r²SCAN+rVV10 single point on a slab in our DFT code, with a search for lower electronic states, 2 runs (84 to 88 atoms): 85 to 482 s each on 16 vCPUs (AMD EPYC, Intel Xeon).", "optB88-vdW single point on a slab in our DFT code, with a search for lower electronic states, 2 runs (84 to 88 atoms): 35 to 92 s each on 16 vCPUs (AMD EPYC, Intel Xeon).", "RPBE single point on a slab in our DFT code, with a search for lower electronic states, 2 runs (84 to 88 atoms): 26 to 32 s each on 16 vCPUs (AMD EPYC).", "searches for saddles and their ends with a learned potential, and not DFT (88 atoms): 36 s on one shared H100.", "rev-vdW-DF2 force constants of an adsorbate by finite differences in our DFT code (88 atoms): 380 s on 16 vCPUs (Intel Xeon)."]}